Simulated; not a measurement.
{"formula": "Li3ScPu2Te6", "space_group": "C2/m", "property": "magnetic ground state among collinear orders", "method": {"name": "r²SCAN+rVV10", "program": "dft", "known_error": "On compounds of Ce, Yb and the actinides in our tests, it told rightly whether a magnet has a net moment or is an antiferromagnet in 29 of 41, and gave moments to 30 of 43 that have no magnetic order."}, "notes": ["The moments are spins alone, and a site's is that within a sphere whose radius is about 0.4 of its atom's shortest bond.", "A label such as Te2 counts that element's sites, in the structure's order.", "The values with spin–orbit coupling rest on a further run, with no atom moved and the spins started along c. All the others leave it out. A small change in an actinide's spin doesn't show that the coupling matters little.", "A partly filled 5f shell has several states in r²SCAN, and a calculation can end in one that is up to 0.1 eV per atom above the lowest, with another gap and another ranking of the magnetic orders.", "The moments on plutonium are the spins alone, without the orbital moment, which opposes the spin and is usually as large or larger. The real moments on plutonium, and their order, may be quite different, or they may vanish. With five 5f electrons plutonium's real moment is about 1 μB at most, and with six it is zero, so a larger spin here doesn't mean a larger real moment.", "The fillings of the 5f orbitals in these states weren't compared, so some of the difference between them may not be a coupling of the spins.", "With moments on an open 5f shell, the gap in r²SCAN+rVV10 was typically one to two thirds of HSE06's in our tests, both without spin–orbit coupling, which may narrow them.", "With spin–orbit coupling a gap in r²SCAN+rVV10 is usually too narrow, so it needn't be nearer the real one than the gap without."], "caution": "Some of these results are doubtful; see the notes after them.", "structure": {"cell": {"a": 7.485, "b": 13.116, "c": 7.389, "beta": 110.19}, "sites": [["Li", "2a", 0, 0, 0], ["Li", "4g", 0, 0.3315, 0], ["Sc", "2d", 0, 0.5, 0.5], ["Pu", "4h", 0, 0.1667, 0.5], ["Te", "4i", 0.2675, 0, 0.7521], ["Te", "8j", 0.2432, 0.3418, 0.7541]], "relaxed_in": "r²SCAN+rVV10", "starting_structure": "a calculated one from the Alexandria database"}, "values": {"magnetic_order": "antiferromagnetic", "kind_of_order_is_decided_in_this_method": true, "net_moment_μB_per_formula_unit": 0.0, "site_moments_μB": {"Pu": [4.95, -4.95], "Te2": [0.05, -0.05]}, "with_spin_orbit": {"sizes_of_spin_moments_μB": {"Pu": 4.77}}, "without_it_on_the_same_k_points": {"sizes_of_spin_moments_μB": {"Pu": 4.95}}, "list_of_orders": [{"order": "spins opposed in none of the Pu–Pu pairs at 4.32 Å, all at 4.34 Å and all at 7.40 Å", "energy_meV_per_magnetic_atom": -28}, {"order": "spins opposed in none of the Pu–Pu pairs at 4.32 Å, all at 4.34 Å and none at 7.40 Å", "energy_meV_per_magnetic_atom": -27}, {"order": "spins opposed in none of the Pu–Pu pairs at 4.32 Å, half at 4.34 Å and none at 7.40 Å", "energy_meV_per_magnetic_atom": -27}, {"order": "spins opposed in none of the Pu–Pu pairs at 4.32 Å, half at 4.34 Å and all at 7.40 Å", "energy_meV_per_magnetic_atom": -27}, {"order": "spins opposed in all of the Pu–Pu pairs at 4.32 Å, all at 4.34 Å and none at 7.40 Å", "energy_meV_per_magnetic_atom": -24}, {"order": "the ground state's order (spins opposed in all of the Pu–Pu pairs at 4.32 Å, none at 4.34 Å and all at 7.40 Å)", "energy_meV_per_magnetic_atom": -20}, {"order": "parallel spins", "energy_meV_per_magnetic_atom": 0}]}, "ground_state": {"method": "r²SCAN+rVV10", "program": "dft", "energy_above_hull_meV_per_atom": 17}, "notes_on_the_results": {"notes": ["By their coarse meshes of k-points, the list's energies can be several meV off.", "Spins are parallel out to 4.33 Å, and opposed in all of the Pu–Pu pairs at 4.37 Å.", "This is the lowest state found from 12 collinear starts. The list's distances and energies, per Pu, are from rougher runs with fewer k-points, on the structure relaxed from parallel spins. With the two compared states relaxed and with the full k-points, this state lies 33 meV per Pu below parallel spins. The order that is lowest in the list ends 5.0 meV per Pu above this one. The list leaves out further states, from −24 up. In the list, the state at 0 is a metal.", "The ground state's band edges weren't searched for again with spin–orbit coupling, so its gap with that may be too wide."]}}